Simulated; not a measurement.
{"formula": "SrMgSi2", "space_group": "Pnma", "property": "surface energy and work function", "of": {"face": "(0 0 1)", "terminations": ["half a plane of Mg, with Si at 0.34 Å beneath it as cut", "half a plane of Mg, with Mg at 1.41 Å and Si at 1.54 Å beneath it as cut"]}, "method": {"name": "r²SCAN on a slab", "program": "dft", "known_error": "In our r²SCAN tests, work functions were 0.2 eV too low on average and up to 0.7 (37 faces of 16 crystals), and five elements' mean surface energies within 21% of measurement; compounds' are untested."}, "notes": ["The surface stress is rough: in our test on one face of a metal, it went from 0.8 to 1.9 N/m with the mesh and the thickness.", "The cut leaves half of one plane on each side, and a face that ends in a whole plane can have very different values.", "The slab's two sides differ, so its energy and stress are their means, and any pair of numbers is in the order of the terminations.", "The slab is bare and stoichiometric. A learned potential (PET-OMat) chose its cut and starting positions, from which r²SCAN relaxed it, with its middle held. A reconstruction may have been missed, and no other thickness was tried."], "caution": "Some of these results are doubtful; see the notes after them.", "structure": {"cell": {"a": 14.397, "b": 4.439, "c": 11.397}, "sites": [["Sr", "4c", 0.0621, 0.25, 0.2403], ["Sr", "4c", 0.3045, 0.25, 0.478], ["Mg", "4c", 0.0596, 0.25, 0.5583], ["Mg", "4c", 0.3109, 0.25, 0.1817], ["Si", "4c", 0.0317, 0.25, 0.9714], ["Si", "4c", 0.1067, 0.25, 0.7889], ["Si", "4c", 0.2765, 0.25, 0.7759], ["Si", "4c", 0.3679, 0.25, 0.9534]], "relaxed_in": "r²SCAN", "starting_structure": "a calculated one from the Materials Project", "slab": {"atoms": 64, "thickness_A": 11.4, "surface_cell": {"a": 4.44, "b": 28.79, "gamma": 90.0}}}, "values": {"mean_surface_energy_J_per_m2": 0.86, "work_function_eV": [3.32, 3.69], "mean_tensile_surface_stress_averaged_over_directions_N_per_m": 1.2, "outer_atoms_move_out_from_slab_middle_A": [{"Mg": -0.14}, {"Mg": 0.12}]}, "ground_state": {"method": "r²SCAN", "program": "dft", "energy_above_hull_meV_per_atom": 0, "magnetic_order": "none"}, "notes_on_the_results": {"notes": ["The final run, on a finer mesh than the relaxation's, leaves forces of up to 0.18 eV/Å, so the moves are rough.", "The cut breaks 15.6 Sr–Si (3.10 to 3.55 Å), 10.2 Sr–Mg (3.38 to 3.72 Å), 5.5 Mg–Si (2.71 to 2.80 Å), 3.1 Si–Si (2.34 to 2.41 Å) and 1.6 Mg–Mg (3.22 Å) bonds per nm², for the two new faces together.", "Another cut of this face gives 0.78 J/m², as the mean of its two sides."]}, "run_times": {"this_property": ["The learned potential PET-OMat, first guess at the structure, which DFT may not use (32 atoms): 8 s on 4 vCPUs (AMD EPYC).", "The learned potential PET-OMat, screening and relaxations of candidate slabs, 4 runs: from 77 s (at most 112 atoms, 1 face) to 3.3 min (at most 112 atoms, 13 faces) on 16 vCPUs (AMD EPYC), summing to 7.4 min.", "r²SCAN relaxation in a fixed cell, 6 runs (cell with vacuum): from 51 s (32 atoms, 36 k-points, 6 steps) to 3.8 min (128 atoms, 8 k-points, 7 steps) on 16 vCPUs (AMD EPYC), summing to 11 min.", "r²SCAN single point, 10 runs: from 41 s (32 atoms, 325 k-points) to 2.2 min (128 atoms, 15 k-points, cell with vacuum) on 16 vCPUs (AMD EPYC), summing to 12 min.", "Together these used 8.1 vCPU-hours.", "These runs were for 6 cuts of its faces together."]}}